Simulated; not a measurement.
{"formula": "GdNi9In2", "space_group": "P4/mbm", "property": "magnetic moments under pressure", "method": {"name": "r²SCAN, from cells of slightly less and more volume with the shape and atoms relaxed, at 0 K", "program": "dft", "known_error": "In our tests of r²SCAN on three strongly magnetic metals, the net moment's fall with pressure was within 12% of the measured one in two of them, but three times too small in YFe₂, and in 29 crystals whose d ln m/d ln V was 1 or more, another meta-GGA found no magnetic order in half, and typically differed by a factor of two in the rest."}, "notes": ["The remaining notes are on the crystal's structure and ground state.", "r²SCAN can give a metal moments that are too large, or that the real one lacks, and can choose the wrong order."], "caution": "The crystal's structure or ground state is in some doubt; see the notes after the results.", "values": {"log_moment_slope_with_log_volume": 0.83, "hydrostatic_bulk_modulus_GPa": 154}, "structure": {"cell": {"a": 8.155, "c": 4.853}, "sites": [["Gd", "2a", 0, 0, 0], ["Ni", "2c", 0, 0.5, 0.5], ["Ni", "8j", 0.0649, 0.207, 0.5], ["Ni", "8k", 0.1761, 0.6761, 0.2525], ["In", "4g", 0.3754, 0.8754, 0]], "relaxed_in": "r²SCAN", "starting_structure": "a calculated one from the Materials Project"}, "ground_state": {"method": "r²SCAN", "program": "dft", "energy_above_hull_meV_per_atom": 5, "magnetic_order": "antiferromagnetic"}, "notes_on_the_results": {"notes": ["With 2% less and more volume (steps of 0.02 in ln V), and the shape and atoms relaxed, in the same magnetic order, the pressure changes by +3.24 and −2.94 GPa, which is a bulk modulus of 154 GPa. Each 1% of volume changes a by 0.31% and c by 0.39%.", "The integral of the spin density's size, which is 1.07 μB per atom, changes by −1.72% when squeezed and by +1.61% when stretched, so d ln m/d ln V is 0.83.", "The remaining notes are on the crystal's structure and ground state.", "In its magnetic order, a distortion shifts atoms by up to 0.01 Å, which is averaged out in the structure that is given."]}, "run_times": {"this_property": ["r²SCAN relaxation in a fixed cell, 5 runs (48 atoms, 150 k-points, spin-polarised): from 4.1 min (2 steps) to 9.5 min (3 steps) on 16 vCPUs (Intel Xeon), summing to 31 min."]}}